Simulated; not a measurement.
{"formula": "SrRuO4", "space_group": "I4_1/a", "property": "effective masses", "method": {"name": "r²SCAN without spin–orbit coupling or phonons, as the bare bands' conductivity masses, averaged over each edge's carriers at 300 K", "program": "Our DFT code and BoltzTraP2 26.3.1"}, "notes": ["A carrier's mass is the harmonic mean over directions.", "The distance to the next band is the least at one k-point, among the states within 0.1 eV of the edge.", "The masses are averaged over magnetic domains.", "The moments are held in their order, which a real crystal may have lost at 300 K. Another order, even of nearly the same energy, can halve or double a heavy mass.", "The remaining notes are on the crystal's structure and ground state.", "r²SCAN can choose the wrong magnetic order, or give one to a crystal that really has none."], "caution": "Some of these results are doubtful; see the notes after them.", "values": {"electron_mass_mₑ": 4.3, "electron_masses_by_direction_mₑ": {"in the ab plane": 3.4, "along c": 9.6}, "electron_density_of_states_mass_mₑ": 5.5, "effective_density_of_conduction_states_at_300_K_per_cm3": 3.3e+20, "distance_to_the_next_conduction_band_of_its_spin_eV": 0.0, "hole_mass_mₑ": 8.9, "hole_masses_by_direction_mₑ": {"in the ab plane": 16, "along c": 4.8}, "hole_density_of_states_mass_mₑ": 10, "effective_density_of_valence_states_at_300_K_per_cm3": 8.4e+20, "distance_to_the_next_valence_band_of_its_spin_eV": 0.06}, "structure": {"origin_choice": 2, "cell": {"a": 5.379, "c": 12.096}, "sites": [["Sr", "4a", 0, 0.25, 0.125], ["Ru", "4b", 0, 0.25, 0.625], ["O", "16f", 0.1368, 0.0102, 0.7052]], "relaxed_in": "r²SCAN", "starting_structure": "a calculated one from the Open Quantum Materials Database"}, "ground_state": {"method": "r²SCAN", "program": "our DFT code", "energy_above_hull_meV_per_atom": 0, "magnetic_order": "antiferromagnetic"}, "notes_on_the_results": {"notes": ["The gap of these bands, 0.89 eV, is well under HSE06's, 2.18, so their edges may be other states than the real ones, or have other shapes.", "The magnetic cell is twice as large as the crystal's primitive cell. That folds the bands, so the next band can be the same one, brought from another wavevector.", "The remaining notes are on the crystal's structure and ground state.", "An estimate puts this formula's other structure higher. It rests on a stored DFT result in VASP's r²SCAN, shifted by a fit to the scale of our DFT code's r²SCAN. Only the shift depends on a structure that a learned potential relaxed.", "Without a U, the gap in r²SCAN of a compound with moments on an open d shell can be several times too narrow.", "The ground state leaves out spin–orbit coupling, which is strong on Ru, and can change or remove the moments, and with them the order and any gap."], "on_the_method": {"known_error": "We have no test on magnets or on bands as narrow as its electrons' and holes', whose masses depend strongly on the functional, and whose real carriers often hop as small polarons."}}, "run_times": {"this_property": ["Our DFT code, r²SCAN single point with band energies, 5 runs (24 atoms, 128 k-points, spin-polarised): from 38 s (bands at 126 k-points) to 3.1 min (bands at 305 k-points) on 16 vCPUs, summing to 9.7 min.", "BoltzTraP2, band interpolation and Boltzmann transport (24 atoms, 16 bands, 465 irreducible k-points): 8 s on 4 vCPUs (Intel Xeon).", "Together these used 2.6 vCPU-hours."]}}